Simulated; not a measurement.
{"formula": "BaNiSn3", "space_group": "Pmn2_1", "property": "relaxed structure and formation energy", "method": {"name": "r²SCAN", "program": "dft", "known_error": "On alloys and other crystals with few anions or none in our tests, it missed measured formation enthalpies by 0.05 eV per atom and volumes by 1.5% on average. Its competing phases and elements may have used any of our builds. Put on one zero, their energies agreed within 0.13 meV per atom in nine of ten, but about one magnetic run in fifty ended in another state."}, "notes": ["A learned potential took the relaxation's first steps, and DFT finished it. No distortion of lower symmetry was looked for, except any that an order of spins or orbitals brings, so the crystal may be unstable against one.", "The values with spin–orbit coupling rest on a further run, with no atom moved. All the others leave it out.", "The hull is built from a list of measured and predicted phases of these elements, in the same method. Most of those were relaxed by a learned potential and then loosely by DFT, which in a few left the potential's cell as it was.", "In our tests the cohesive energies of 22 transition metals missed by 0.4 eV per atom on average, and a compound carries its elements' errors in proportion.", "The states at the Fermi level are averaged over about 0.1 eV.", "A label such as Sn1 counts that element's sites, in the structure's order.", "The formation energy is relative to bcc Ba, ferromagnetic fcc Ni and grey Sn.", "r²SCAN puts grey tin, the reference for Sn, about 0.1 eV per atom too far below white tin, the metal (against the real difference in Mehl et al., arXiv:2010.07168). So a metal's formation energy can be about 0.1 eV too high for each Sn atom, as our fit to measured intermetallics also finds, with a wide scatter. That changes its energy above the hull only where elemental Sn is a competing phase."], "values": {"formation_energy_eV_per_atom": -0.405, "energy_above_hull_meV_per_atom": 96, "cohesive_energy_eV_per_atom": 3.7, "band_gap_eV": 0.0, "states_at_fermi_level_per_eV_per_atom": 0.28, "unenhanced_sommerfeld_coefficient_mJ_per_K2_per_mol_of_atoms": 0.65, "density_g_per_cm3": 6.73, "volume_Å3_per_atom": 27.25, "magnetic_order": "none", "formation_energy_with_spin_orbit_eV_per_atom": -0.406, "band_gap_with_spin_orbit_eV": 0.0, "states_at_fermi_level_with_spin_orbit_per_eV_per_atom": 0.28, "dimensions_of_bonding": 3, "is_polar": true, "nearest_neighbours_Å": {"Ni–Sn": 2.45, "Ba–Sn": 3.35}, "neighbours": {"Ba": "12 Sn at 3.35 to 4.05 Å and 2 Ni at 3.43 and 3.86 Å", "Ni": "5 Sn (1 at 2.45, 2 at 2.53 and 2 at 2.57 Å) and 2 Ba at 3.43 and 3.86 Å", "Sn1": "1 Ni at 2.45 Å, 4 Sn (2 at 3.14 and 2 at 3.50 Å) and 4 Ba (1 at 3.35, 2 at 3.41 and 1 at 4.05 Å) [2 more Sn at 4.01 Å]", "Sn2": "2 Ni at 2.53 and 2.57 Å (135° apart), 6 Sn at 3.14 to 3.59 Å and 4 Ba at 3.58 to 4.04 Å [1 more Sn at 4.01 Å]"}, "lowest_mixture_of_other_formulas": [{"formula": "BaSn2", "space_group": "P-3m1", "share_of_atoms": 0.6, "formation_energy_eV_per_atom": -0.696, "structure_is_from": "the Materials Project"}, {"formula": "NiSn", "space_group": "P6_3/mmc", "share_of_atoms": 0.4, "formation_energy_eV_per_atom": -0.21}], "energy_above_that_mixture_meV_per_atom": 96}, "structure": {"cell": {"a": 6.726, "b": 6.599, "c": 6.138}, "sites": [["Ba", "2a", 0, 0.1262, 0], ["Ni", "2a", 0, 0.5902, 0.2501], ["Sn", "2a", 0, 0.8145, 0.5686], ["Sn", "4b", 0.2441, 0.3592, 0.4538]], "relaxed_in": "r²SCAN", "before_relaxation": {"source": "a calculated one from the Alexandria database", "space_group": "Pmn2_1", "cell": {"a": 6.837, "b": 6.406, "c": 6.223}, "sites": [["Ba", "2a", 0, 0.1348, 0], ["Ni", "2a", 0, 0.5935, 0.2479], ["Sn", "2a", 0, 0.8476, 0.5511], ["Sn", "4b", 0.243, 0.35, 0.4525]]}}, "notes_on_the_results": {"notes": ["Another structure of this formula, one from the Materials Project in space group I4mm, lies 86 meV per atom below the crystal. That structure has a formation energy of −0.491 eV per atom and 25.6 Å³ per atom, and is listed with 5 atoms in its primitive cell. On its own mesh of k-points, that structure's gap is zero in r²SCAN. The Materials Project or the COD lists a sample in that space group.", "No lower state came from starting with parallel or opposed spins.", "It has no gap, as the valence and conduction bands overlap, by at least 0.31 eV.", "With spin–orbit coupling it has no gap, as the valence and conduction bands overlap by at least 0.36 eV. Without it there is none, as they overlap by at least 0.31 eV. The two overlaps come from different k-points, so a change in them needn't all be the coupling's."]}, "run_times": {"relaxation_and_ground_state": ["The learned potential PET-OMat, first guess at the structure, which DFT may not use (10 atoms): 11 s on 4 vCPUs (Intel Xeon).", "r²SCAN single point, 6 runs (10 atoms): from 19 s (128 k-points, light settings) to 52 s (336 k-points) on 4 vCPUs (Intel Xeon), summing to 3.7 min.", "r²SCAN single point, 5 runs (spin-polarised, light settings): from 18 s (10 atoms, 128 k-points) to 44 s (20 atoms, 64 k-points) on 16 vCPUs (Intel Xeon), summing to 2.5 min.", "r²SCAN relaxation (10 atoms, 150 k-points, 10 steps): 30 s on 16 vCPUs (Intel Xeon).", "r²SCAN single point with band energies, 2 runs (10 atoms, 180 k-points): 37 s (bands at 174 k-points) and 63 s (bands at 501 k-points) on 16 vCPUs (Intel Xeon).", "r²SCAN single point with band energies, 2 runs (10 atoms, 180 k-points, bands at 25 k-points): 39 to 44 s each on 4 vCPUs (Intel Xeon).", "r²SCAN single point with density of states (10 atoms, 90 k-points, 720-point k-mesh for the density of states): 21 s on 16 vCPUs (Intel Xeon).", "r²SCAN+SOC single point with density of states (10 atoms, 90 k-points, 720-point k-mesh for the density of states): 64 s on 16 vCPUs (Intel Xeon).", "r²SCAN+SOC single point with band energies (10 atoms, 90 k-points, bands at 15 k-points): 43 s on 16 vCPUs (Intel Xeon).", "Together these used 2.2 vCPU-hours."]}}